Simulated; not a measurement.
{"formula": "Hf3MnFe2", "space_group": "P4/mmm", "property": "magnetic ordering temperature, exchange couplings and magnons", "method": {"name": "r²SCAN linear response, with a classical Monte Carlo", "program": "The DFT code and UppASD 6.0.2"}, "notes": ["The spins are turned slightly, with all the electrons free to relax, and the energy is mapped on E = −Σ J e·e over pairs of unit vectors, so a positive J favours parallel spins.", "The Curie–Weiss temperature is much rougher than an ordering temperature, and can have the wrong sign where couplings compete.", "A coupling's neighbours are the number of such pairs that an atom of its first site has, on average.", "The values leave out spin–orbit coupling.", "The remaining notes are on the crystal's structure and ground state.", "r²SCAN puts the magnetic metals Cr, Fe and Co too low in energy beside many of their compounds, so one that has been made can seem unstable, most of all where that element is among its competing phases.", "r²SCAN can give a metal moments that are too large, or that the real one lacks, and can choose the wrong order."], "caution": "Some of these results are doubtful; see the notes after them.", "values": {"neel_temperature_K": 760, "mean_field_temperature_K": 1210, "curie_weiss_temperature_K": 869, "model_keeps_the_order": true, "magnon_bandwidth_meV": 608, "fastest_magnon_speed_km_per_s": 33, "slowest_magnon_speed_km_per_s": 19, "mean_spins_with_what_they_induce_μB": {"Mn": 1.81, "Fe": 1.14}, "chief_couplings": [{"pair": "Fe–Fe", "distance_Å": 3.12, "neighbours": 1, "spins": "opposed", "J_meV": 9.5}, {"pair": "Fe–Fe", "distance_Å": 3.17, "neighbours": 4, "spins": "parallel", "J_meV": 20.2}, {"pair": "Fe–Fe", "distance_Å": 6.34, "neighbours": 4, "spins": "parallel", "J_meV": 6.4}, {"pair": "Mn–Mn", "distance_Å": 3.17, "neighbours": 4, "spins": "parallel", "J_meV": 62.5}, {"pair": "Mn–Mn", "distance_Å": 6.34, "neighbours": 4, "spins": "parallel", "J_meV": 11.8}, {"pair": "Mn–Fe", "distance_Å": 3.22, "neighbours": 2, "spins": "opposed", "J_meV": 17.8}, {"pair": "Mn–Fe", "distance_Å": 4.52, "neighbours": 8, "spins": "opposed", "J_meV": -3.0}, {"pair": "Mn–Fe", "distance_Å": 5.52, "neighbours": 8, "spins": "opposed", "J_meV": -3.4}]}, "structure": {"cell": {"a": 3.171, "c": 9.566}, "sites": [["Hf", "1a", 0, 0, 0], ["Hf", "2g", 0, 0, 0.3225], ["Mn", "1d", 0.5, 0.5, 0.5], ["Fe", "2h", 0.5, 0.5, 0.1631]], "relaxed_in": "r²SCAN", "starting_structure": "a calculated one from the Alexandria database"}, "ground_state": {"method": "r²SCAN", "program": "dft", "energy_above_hull_meV_per_atom": 86, "magnetic_order": "antiferromagnetic"}, "notes_on_the_results": {"notes": ["In this calculation it is a metal. The spins of Fe are given the atoms' own moments, by Hirshfeld's partitioning, since the DFT code's figure for the moment that turns with each is much smaller, or of the other sign. The magnons depend on that choice, and are rough.", "All of one atom's couplings add up to: Mn +333, Fe +143 meV. In such a sum each counts as positive where it favours this order. The model fades them out between 12 and 24 Å, and each sum is of the faded ones, though the chief couplings are given whole. In the model, parallel spins lie 15 meV per spin above this order, with the structure held.", "In the model this order is stable against every small turn, so no spiral, canting or other order lies lower.", "Near its ordering temperature its more weakly coupled spins have lost most of their order, which loosens the ties among the rest. So that temperature is from a second Monte Carlo, on a larger sample that is shaped for the stiffness left there. It is only an estimate, and may be the temperature at which the order spreads across one of that sample's layers. Pairs with the small moments of Fe carry 64% of the couplings. Such moments change their size as they turn, which the model leaves out, so the temperatures are rough.", "The magnons are from linear spin-wave theory without anisotropy. The higher magnons would be broadened by the electrons' spin flips.", "The response is on a k-mesh of 726 points, with a smearing of 0.1 eV.", "A metal's distant couplings converge slowly. In our test on 142 metals of up to 16 atoms, by the force theorem, a k-mesh 1.5 times as fine, with the couplings faded out by 36 Å, changed the mean-field temperature by a median 1%. It changed those stiffnesses and magnon speeds that we would give as values by a median 3%, and one in ten by over 14%, and it reversed the order's stability against small turns in 9 of the metals.", "The remaining notes are on the crystal's structure and ground state.", "Against the structure on which the magnetic orders were first compared, the lowest one's relaxation strains the crystal by up to 2.0% and shifts atoms by up to 0.04 Å."]}, "run_times": {"this_property": ["r²SCAN single point (12 atoms, 72 k-points, spin-polarised, light settings): 14 s on 4 vCPUs (AMD EPYC).", "r²SCAN single point with exchange couplings (12 atoms, 726 k-points, spin-polarised): 13 min on 16 vCPUs (Intel Xeon).", "UppASD, classical Heisenberg Monte Carlo temperature scan with the model's ground state and spin waves (6 spins and 5,490 couplings per cell, supercells of some thousands of spins): 16 min on 4 vCPUs (AMD EPYC).", "UppASD, classical Heisenberg Monte Carlo temperature scan on a larger sample (a supercell of some tens of thousands of spins): 12 min on 16 vCPUs (AMD EPYC).", "Together these used 7.7 vCPU-hours."]}}